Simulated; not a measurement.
{"material": "amorphous ErYO₃ on 4H-SiC", "family": "amorphous insulators on GaN and silicon carbide", "design": {"channel": "4H-SiC", "host": "Y", "guest": "Er", "share": 0.5, "nitrogen": 0}, "what": "one periodic stack of partly crystallised ErYO₃ and 4H-SiC(0001), with two interfaces", "formula": "Er18Y18C120H24O66Si120", "method": "Quenched from the melt with the learned potential PET-MAD, and partly relaxed in r²SCAN (our DFT code) with the channel's inner planes held. The barriers use this stack's line-up, HSE06 edges for the channel, and dielectric-dependent PBE0 edges for the vibrating glass. The channel is two mirrored halves, whose backs are capped with hydrogen and face each other across a gap.", "check_against_measurements": {"summary": "Barriers for holes were compared with 18 photoemission values from three groups, mostly of simple oxides on GaN. A change of insulator within one group's values was 0.63 eV off, against 1.03 eV for predicting no change, but among the metal oxides alone it was hardly better than predicting no change. Barriers for electrons failed the same check (1.6 eV off, no better than no change), and oxynitrides, the interface's own dipole and the other properties are unchecked.", "properties": {"barrier for holes": {"bar": "missed, with an error in a change of 0.63 eV, where 0.5 was allowed and predicting no change gives 1.03", "least_change_taken_as_resolved": "0.65 eV"}}, "failed": {"barrier for electrons": "an error in a change of 1.63 eV, against a bar of 0.50 and 1.60 for predicting no change"}}, "known_limit": "Against 12 measured cases on GaN and SiC, ten of this method's conduction edges were within about 0.8 eV, as often high as low. MgO's was about 3 eV too low, and that of an oxide of Al and Ti 1.5 eV too high. So a change in the barrier for electrons between insulators was no better than predicting none. Where our DFT code holds a lanthanide's 4f shell in the core, it uses pslibrary's PAW files with an added f projector. That projector was set by agreement with VASP, so a repeat in VASP isn't wholly independent.", "caveats": ["The learned potential treated Er as Y. DFT has Er with its 4f shell in the core, so the edges leave out any 4f levels.", "By our own rule, a cell is partly crystallised if its cations' strongest Bragg peak is over half a perfect crystal's. Glassy ones have 0.15 to 0.4 of it, and some lie between.", "The hybrid's gaps of these glasses can miss those of real films by about 2 eV either way. Silica's is 9.9 eV against a measured 8.9 (Afanas'ev and Stesmans, 2000), and MgO's barriers on GaN are 2.3 eV for holes and 0.1 for electrons, against a measured 1.2 and 2.8 (Supardan and colleagues, 2019)."], "caution": "Some of these results are doubtful; see the notes after them.", "quench_ps": 13.8, "partly_crystallised": true, "strongest_bragg_peak_of_the_cations": 0.547, "barriers_ev": {"electrons": -0.545, "holes": 2.829}, "r2scan_gap_at_one_k_point_ev": 1.822, "largest_force_left_ev_angstrom": 0.043, "structure_from_learned_potential": {"lattice_angstrom": [[9.228, 5.328, 0.0], [-9.228, 5.328, 0.0], [0.0, 0.0, 45.408]], "sites_fractional": [["Si", 0.997, 0.4994, 0.603], ["Si", 0.1646, 0.833, 0.6049], ["Si", 0.005, 0.0061, 0.604], ["Si", 0.1673, 0.3386, 0.603], ["Si", 0.3317, 0.6677, 0.6029], ["Si", 0.3329, 0.1699, 0.6062], ["Si", 0.5021, 0.5024, 0.6032], ["Si", 0.6642, 0.835, 0.6023], ["Si", 0.5007, 0.0039, 0.6048], ["Si", 0.6678, 0.3377, 0.6039], ["Si", 0.834, 0.6773, 0.6034], ["Si", 0.8358, 0.1644, 0.6042], ["C", 0.1645, 0.6668, 0.5898], ["C", 0.3329, 0.0029, 0.5915], ["C", 0.1701, 0.1718, 0.5903], ["C", 0.3353, 0.5028, 0.5894], ["C", 0.4981, 0.8369, 0.5897], ["C", 0.4993, 0.3333, 0.5905], ["C", 0.6654, 0.6691, 0.5889], ["C", 0.835, 0.9997, 0.5895], ["C", 0.669, 0.1696, 0.5908], ["C", 0.8325, 0.5053, 0.5902], ["C", 0.0028, 0.8389, 0.5898], ["C", 0.9986, 0.3337, 0.5895], ["Si", 0.1661, 0.6668, 0.5482], ["Si", 0.3331, 0.0008, 0.549], ["Si", 0.1676, 0.1673, 0.5485], ["Si", 0.3337, 0.5004, 0.548], ["Si", 0.4994, 0.8342, 0.5481], ["Si", 0.4994, 0.3326, 0.5485], ["Si", 0.6664, 0.667, 0.5478], ["Si", 0.8339, 1.0, 0.5481], ["Si", 0.667, 0.1671, 0.5487], ["Si", 0.833, 0.5009, 0.5483], ["Si", 0.0006, 0.8344, 0.5483], ["Si", 0.9995, 0.3331, 0.5481], ["C", 0.1667, 0.5, 0.5343], ["C", 0.3333, 0.8333, 0.5343], ["C", 0.1667, 1.0, 0.5343], ["C", 0.3333, 0.3333, 0.5343], ["C", 0.5, 0.6667, 0.5343], ["C", 0.5, 0.1667, 0.5343], ["C", 0.6667, 0.5, 0.5343], ["C", 0.8333, 0.8333, 0.5343], ["C", 0.6667, 1.0, 0.5343], ["C", 0.8333, 0.3333, 0.5343], ["C", 0.0, 0.6667, 0.5343], ["C", 0.0, 0.1667, 0.5343], ["Si", 0.1667, 0.5, 0.4926], ["Si", 0.3333, 0.8333, 0.4926], ["Si", 0.1667, 1.0, 0.4926], ["Si", 0.3333, 0.3333, 0.4926], ["Si", 0.5, 0.6667, 0.4926], ["Si", 0.5, 0.1667, 0.4926], ["Si", 0.6667, 0.5, 0.4926], ["Si", 0.8333, 0.8333, 0.4926], ["Si", 0.6667, 1.0, 0.4926], ["Si", 0.8333, 0.3333, 0.4926], ["Si", 0.0, 0.6667, 0.4926], ["Si", 0.0, 0.1667, 0.4926], ["C", 0.1667, 0.6667, 0.4787], ["C", 0.3333, 0.0, 0.4787], ["C", 0.1667, 0.1667, 0.4787], ["C", 0.3333, 0.5, 0.4787], ["C", 0.5, 0.8333, 0.4787], ["C", 0.5, 0.3333, 0.4787], ["C", 0.6667, 0.6667, 0.4787], ["C", 0.8333, 0.0, 0.4787], ["C", 0.6667, 0.1667, 0.4787], ["C", 0.8333, 0.5, 0.4787], ["C", 0.0, 0.8333, 0.4787], ["C", 0.0, 0.3333, 0.4787], ["Si", 0.1667, 0.6667, 0.4372], ["Si", 0.3333, 0.0, 0.4372], ["Si", 0.1667, 0.1667, 0.4372], ["Si", 0.3333, 0.5, 0.4372], ["Si", 0.5, 0.8333, 0.4372], ["Si", 0.5, 0.3333, 0.4372], ["Si", 0.6667, 0.6667, 0.4372], ["Si", 0.8333, 0.0, 0.4372], ["Si", 0.6667, 0.1667, 0.4372], ["Si", 0.8333, 0.5, 0.4372], ["Si", 0.0, 0.8333, 0.4372], ["Si", 0.0, 0.3333, 0.4372], ["C", 1.0, 0.5, 0.4234], ["C", 0.1667, 0.8333, 0.4234], ["C", 0.0, 0.0, 0.4234], ["C", 0.1667, 0.3333, 0.4234], ["C", 0.3333, 0.6667, 0.4234], ["C", 0.3333, 0.1667, 0.4234], ["C", 0.5, 0.5, 0.4234], ["C", 0.6667, 0.8333, 0.4234], ["C", 0.5, 1.0, 0.4234], ["C", 0.6667, 0.3333, 0.4234], ["C", 0.8333, 0.6667, 0.4234], ["C", 0.8333, 0.1667, 0.4234], ["Si", 1.0, 0.5, 0.3817], ["Si", 0.1667, 0.8333, 0.3817], ["Si", 0.0, 0.0, 0.3817], ["Si", 0.1667, 0.3333, 0.3817], ["Si", 0.3333, 0.6667, 0.3817], ["Si", 0.3333, 0.1667, 0.3817], ["Si", 0.5, 0.5, 0.3817], ["Si", 0.6667, 0.8333, 0.3817], ["Si", 0.5, 1.0, 0.3817], ["Si", 0.6667, 0.3333, 0.3817], ["Si", 0.8333, 0.6667, 0.3817], ["Si", 0.8333, 0.1667, 0.3817], ["C", 0.1667, 0.6667, 0.3678], ["C", 0.3333, 0.0, 0.3678], ["C", 0.1667, 0.1667, 0.3678], ["C", 0.3333, 0.5, 0.3678], ["C", 0.5, 0.8333, 0.3678], ["C", 0.5, 0.3333, 0.3678], ["C", 0.6667, 0.6667, 0.3678], ["C", 0.8333, 0.0, 0.3678], ["C", 0.6667, 0.1667, 0.3678], ["C", 0.8333, 0.5, 0.3678], ["C", 0.0, 0.8333, 0.3678], ["C", 0.0, 0.3333, 0.3678], ["H", 0.1667, 0.6667, 0.3443], ["H", 0.3333, 0.0, 0.3443], ["H", 0.1667, 0.1667, 0.3443], ["H", 0.3333, 0.5, 0.3443], ["H", 0.5, 0.8333, 0.3443], ["H", 0.5, 0.3333, 0.3443], ["H", 0.6667, 0.6667, 0.3443], ["H", 0.8333, 0.0, 0.3443], ["H", 0.6667, 0.1667, 0.3443], ["H", 0.8333, 0.5, 0.3443], ["H", 0.0, 0.8333, 0.3443], ["H", 0.0, 0.3333, 0.3443], ["Si", 0.0104, 0.5021, 0.001], ["Si", 0.1691, 0.8359, 0.9985], ["Si", 0.999, 0.005, 0.0006], ["Si", 0.1677, 0.3325, 0.9994], ["Si", 0.3383, 0.6714, 0.9988], ["Si", 0.3335, 0.1676, 0.0013], ["Si", 0.5011, 0.502, 0.998], ["Si", 0.6695, 0.8393, 0.9991], ["Si", 0.5002, 0.0058, 0.0004], ["Si", 0.6747, 0.3401, 0.0003], ["Si", 0.8386, 0.6708, 0.9993], ["Si", 0.8353, 0.1714, 0.9988], ["C", 0.1727, 0.6717, 0.0135], ["C", 0.333, 0.0008, 0.0145], ["C", 0.1676, 0.1683, 0.0145], ["C", 0.3356, 0.5028, 0.0128], ["C", 0.5027, 0.8377, 0.013], ["C", 0.5039, 0.3371, 0.0131], ["C", 0.6693, 0.6699, 0.0123], ["C", 0.8327, 0.0035, 0.0139], ["C", 0.6689, 0.1709, 0.0137], ["C", 0.8411, 0.5054, 0.0136], ["C", 0.0024, 0.837, 0.0132], ["C", 0.0022, 0.3334, 0.0143], ["Si", 0.1681, 0.6678, 0.0552], ["Si", 0.3329, 0.9997, 0.0556], ["Si", 0.1666, 0.167, 0.0556], ["Si", 0.3337, 0.5006, 0.0548], ["Si", 0.5004, 0.8338, 0.0551], ["Si", 0.5007, 0.3343, 0.0551], ["Si", 0.6671, 0.6673, 0.0547], ["Si", 0.8329, 0.0006, 0.0553], ["Si", 0.6671, 0.1674, 0.0553], ["Si", 0.8347, 0.501, 0.0554], ["Si", 0.0005, 0.8339, 0.055], ["Si", 0.0002, 0.3329, 0.0554], ["C", 0.1667, 0.5, 0.0692], ["C", 0.3333, 0.8333, 0.0692], ["C", 0.1667, 1.0, 0.0692], ["C", 0.3333, 0.3333, 0.0692], ["C", 0.5, 0.6667, 0.0692], ["C", 0.5, 0.1667, 0.0692], ["C", 0.6667, 0.5, 0.0692], ["C", 0.8333, 0.8333, 0.0692], ["C", 0.6667, 1.0, 0.0692], ["C", 0.8333, 0.3333, 0.0692], ["C", 0.0, 0.6667, 0.0692], ["C", 0.0, 0.1667, 0.0692], ["Si", 0.1667, 0.5, 0.1109], ["Si", 0.3333, 0.8333, 0.1109], ["Si", 0.1667, 1.0, 0.1109], ["Si", 0.3333, 0.3333, 0.1109], ["Si", 0.5, 0.6667, 0.1109], ["Si", 0.5, 0.1667, 0.1109], ["Si", 0.6667, 0.5, 0.1109], ["Si", 0.8333, 0.8333, 0.1109], ["Si", 0.6667, 1.0, 0.1109], ["Si", 0.8333, 0.3333, 0.1109], ["Si", 0.0, 0.6667, 0.1109], ["Si", 0.0, 0.1667, 0.1109], ["C", 0.1667, 0.6667, 0.1248], ["C", 0.3333, 0.0, 0.1248], ["C", 0.1667, 0.1667, 0.1248], ["C", 0.3333, 0.5, 0.1248], ["C", 0.5, 0.8333, 0.1248], ["C", 0.5, 0.3333, 0.1248], ["C", 0.6667, 0.6667, 0.1248], ["C", 0.8333, 0.0, 0.1248], ["C", 0.6667, 0.1667, 0.1248], ["C", 0.8333, 0.5, 0.1248], ["C", 0.0, 0.8333, 0.1248], ["C", 0.0, 0.3333, 0.1248], ["Si", 0.1667, 0.6667, 0.1664], ["Si", 0.3333, 0.0, 0.1664], ["Si", 0.1667, 0.1667, 0.1664], ["Si", 0.3333, 0.5, 0.1664], ["Si", 0.5, 0.8333, 0.1664], ["Si", 0.5, 0.3333, 0.1664], ["Si", 0.6667, 0.6667, 0.1664], ["Si", 0.8333, 0.0, 0.1664], ["Si", 0.6667, 0.1667, 0.1664], ["Si", 0.8333, 0.5, 0.1664], ["Si", 0.0, 0.8333, 0.1664], ["Si", 0.0, 0.3333, 0.1664], ["C", 1.0, 0.5, 0.1801], ["C", 0.1667, 0.8333, 0.1801], ["C", 0.0, 0.0, 0.1801], ["C", 0.1667, 0.3333, 0.1801], ["C", 0.3333, 0.6667, 0.1801], ["C", 0.3333, 0.1667, 0.1801], ["C", 0.5, 0.5, 0.1801], ["C", 0.6667, 0.8333, 0.1801], ["C", 0.5, 1.0, 0.1801], ["C", 0.6667, 0.3333, 0.1801], ["C", 0.8333, 0.6667, 0.1801], ["C", 0.8333, 0.1667, 0.1801], ["Si", 1.0, 0.5, 0.2218], ["Si", 0.1667, 0.8333, 0.2218], ["Si", 0.0, 0.0, 0.2218], ["Si", 0.1667, 0.3333, 0.2218], ["Si", 0.3333, 0.6667, 0.2218], ["Si", 0.3333, 0.1667, 0.2218], ["Si", 0.5, 0.5, 0.2218], ["Si", 0.6667, 0.8333, 0.2218], ["Si", 0.5, 1.0, 0.2218], ["Si", 0.6667, 0.3333, 0.2218], ["Si", 0.8333, 0.6667, 0.2218], ["Si", 0.8333, 0.1667, 0.2218], ["C", 0.1667, 0.6667, 0.2357], ["C", 0.3333, 0.0, 0.2357], ["C", 0.1667, 0.1667, 0.2357], ["C", 0.3333, 0.5, 0.2357], ["C", 0.5, 0.8333, 0.2357], ["C", 0.5, 0.3333, 0.2357], ["C", 0.6667, 0.6667, 0.2357], ["C", 0.8333, 0.0, 0.2357], ["C", 0.6667, 0.1667, 0.2357], ["C", 0.8333, 0.5, 0.2357], ["C", 0.0, 0.8333, 0.2357], ["C", 0.0, 0.3333, 0.2357], ["H", 0.1667, 0.6667, 0.2593], ["H", 0.3333, 0.0, 0.2593], ["H", 0.1667, 0.1667, 0.2593], ["H", 0.3333, 0.5, 0.2593], ["H", 0.5, 0.8333, 0.2593], ["H", 0.5, 0.3333, 0.2593], ["H", 0.6667, 0.6667, 0.2593], ["H", 0.8333, 0.0, 0.2593], ["H", 0.6667, 0.1667, 0.2593], ["H", 0.8333, 0.5, 0.2593], ["H", 0.0, 0.8333, 0.2593], ["H", 0.0, 0.3333, 0.2593], ["Er", 0.3974, 0.0384, 0.8118], ["O", 0.8355, 0.698, 0.639], ["O", 0.9789, 0.7928, 0.7546], ["Y", 0.1348, 0.2158, 0.801], ["O", 0.2344, 0.3958, 0.8945], ["O", 0.3498, 0.4485, 0.6899], ["Y", 0.766, 0.5408, 0.8579], ["Y", 0.1178, 0.6824, 0.7377], ["O", 0.9808, 0.7508, 0.8544], ["Er", 0.501, 0.6681, 0.669], ["O", 0.6916, 0.3522, 0.9639], ["O", 0.6923, 0.384, 0.6967], ["O", 0.5054, 0.5066, 0.9619], ["O", 0.5669, 0.9888, 0.8354], ["O", 0.3743, 0.2461, 0.7225], ["O", 0.9543, 0.9231, 0.9096], ["O", 0.3903, 0.7617, 0.6937], ["O", 0.4887, 0.217, 0.8451], ["O", 0.5089, 0.7276, 0.8102], ["O", 0.9157, 0.1945, 0.8052], ["Er", 0.15, 0.9998, 0.9368], ["O", 0.7065, 0.7196, 0.694], ["O", 0.67, 0.3449, 0.6407], ["O", 0.3457, 0.6786, 0.962], ["O", 0.5158, 0.0845, 0.703], ["Er", 0.9091, 0.1696, 0.7323], ["Y", 0.6906, 0.1705, 0.6696], ["Y", 0.3553, 0.3003, 0.8723], ["O", 0.1394, 0.1851, 0.8497], ["Er", 0.5468, 0.7582, 0.8606], ["O", 0.5078, 0.0539, 0.7698], ["Y", 0.9546, 0.9705, 0.8648], ["O", 0.4928, 0.0137, 0.9645], ["O", 0.1636, 0.3477, 0.6388], ["Er", 0.2777, 0.6313, 0.7989], ["O", 0.5877, 0.0822, 0.91], ["Er", 0.039, 0.336, 0.8684], ["O", 0.8275, 0.3703, 0.8497], ["Er", 0.5101, 0.1993, 0.9369], ["O", 0.0304, 0.5025, 0.9651], ["O", 0.0468, 0.6101, 0.6946], ["Er", 0.7623, 0.7488, 0.7392], ["O", 0.2534, 0.8999, 0.7236], ["Er", 0.8384, 0.0301, 0.9306], ["O", 0.3281, 0.6609, 0.6389], ["Er", 0.6552, 0.1596, 0.8665], ["Y", 0.5011, 0.9008, 0.7325], ["O", 0.7726, 0.8655, 0.8358], ["O", 0.834, 0.1725, 0.9632], ["O", 0.3216, 0.4323, 0.7931], ["O", 0.0183, 0.0243, 0.6402], ["Er", 0.1548, 0.5098, 0.6711], ["Y", 0.6704, 0.6587, 0.934], ["Y", 0.1647, 0.032, 0.7408], ["Y", 0.5889, 0.252, 0.7371], ["O", 0.6417, 0.814, 0.9053], ["O", 0.3289, 0.1602, 0.9655], ["Er", 0.4935, 0.3483, 0.6733], ["Y", 0.5581, 0.5541, 0.8036], ["O", 0.841, 0.6654, 0.9626], ["O", 0.1665, 0.8384, 0.9625], ["O", 0.7382, 0.0327, 0.6996], ["O", 0.716, 0.9155, 0.756], ["O", 0.5047, 0.0127, 0.6413], ["O", 0.806, 0.2955, 0.7545], ["O", 0.9918, 0.0124, 0.9648], ["Y", 0.7081, 0.9716, 0.8027], ["O", 0.9873, 0.4911, 0.6393], ["O", 0.1662, 0.3283, 0.9639], ["O", 0.3145, 0.6623, 0.7508], ["O", 0.3325, 0.1798, 0.6438], ["O", 0.71, 0.5027, 0.9062], ["O", 0.1626, 0.8262, 0.6405], ["Y", 0.3214, 0.9044, 0.6747], ["O", 0.0085, 0.0217, 0.706], ["Y", 0.4821, 0.8603, 0.93], ["O", 0.5748, 0.5462, 0.7546], ["Er", 0.8611, 0.5567, 0.6674], ["O", 0.3624, 0.7551, 0.8884], ["O", 0.2411, 0.811, 0.8215], ["Y", 0.8792, 0.5084, 0.9359], ["O", 0.3293, 0.1472, 0.9056], ["O", 0.0397, 0.3083, 0.6967], ["O", 0.0523, 0.5945, 0.7835], ["Er", 0.1596, 0.6915, 0.8659], ["Er", 0.879, 0.3902, 0.7994], ["O", 0.8658, 0.1216, 0.883], ["Y", 0.149, 0.2033, 0.6732], ["O", 0.0363, 0.5128, 0.9012], ["Er", 0.0186, 0.7685, 0.8033], ["O", 0.1255, 0.224, 0.7528], ["O", 0.6546, 0.8305, 0.6382], ["O", 0.1821, 0.0298, 0.7931], ["O", 0.5099, 0.5034, 0.6393], ["O", 0.1396, 0.5162, 0.8373], ["Er", 0.8319, 0.9298, 0.67], ["O", 0.8355, 0.1464, 0.6399], ["Y", 0.1977, 0.4901, 0.9341], ["Y", 0.3397, 0.4299, 0.7399], ["O", 0.7813, 0.5609, 0.8083], ["O", 0.669, 0.8448, 0.9622], ["O", 0.5466, 0.5396, 0.854]]}, "structure_after_r2scan": {"lattice_angstrom": [[9.228, 5.328, 0.0], [-9.228, 5.328, 0.0], [0.0, 0.0, 45.408]], "sites_fractional": [["Si", 0.9998, 0.4983, 0.6028], ["Si", 0.1645, 0.8318, 0.6052], ["Si", 0.9998, 0.0018, 0.603], ["Si", 0.1653, 0.3349, 0.6032], ["Si", 0.331, 0.6651, 0.6039], ["Si", 0.3308, 0.1659, 0.605], ["Si", 0.5023, 0.4987, 0.6028], ["Si", 0.6645, 0.8324, 0.6041], ["Si", 0.4977, 0.9989, 0.6045], ["Si", 0.6663, 0.332, 0.6031], ["Si", 0.8344, 0.6718, 0.6042], ["Si", 0.8356, 0.1675, 0.6035], ["C", 0.1659, 0.6664, 0.59], ["C", 0.3317, 0.0001, 0.5911], ["C", 0.1672, 0.1683, 0.5901], ["C", 0.3346, 0.5003, 0.5901], ["C", 0.4982, 0.833, 0.5905], ["C", 0.4985, 0.3303, 0.59], ["C", 0.6669, 0.6675, 0.5898], ["C", 0.8316, 0.9985, 0.5899], ["C", 0.6657, 0.1652, 0.5902], ["C", 0.8328, 0.5017, 0.5905], ["C", 0.0008, 0.835, 0.5901], ["C", 0.0, 0.3336, 0.5889], ["Si", 0.1666, 0.6668, 0.5484], ["Si", 0.3329, 0.0001, 0.5488], ["Si", 0.167, 0.1669, 0.5483], ["Si", 0.3335, 0.5001, 0.5482], ["Si", 0.4996, 0.8333, 0.5485], ["Si", 0.4993, 0.3322, 0.5482], ["Si", 0.667, 0.6671, 0.5482], ["Si", 0.8327, 0.9993, 0.5483], ["Si", 0.6662, 0.1661, 0.5484], ["Si", 0.8332, 0.5005, 0.5484], ["Si", 0.0002, 0.8334, 0.5484], ["Si", 0.0, 0.3333, 0.5478], ["C", 0.1667, 0.5, 0.5343], ["C", 0.3333, 0.8333, 0.5343], ["C", 0.1667, 1.0, 0.5343], ["C", 0.3333, 0.3333, 0.5343], ["C", 0.5, 0.6667, 0.5343], ["C", 0.5, 0.1667, 0.5343], ["C", 0.6667, 0.5, 0.5343], ["C", 0.8333, 0.8333, 0.5343], ["C", 0.6667, 1.0, 0.5343], ["C", 0.8333, 0.3333, 0.5343], ["C", 0.0, 0.6667, 0.5343], ["C", 0.0, 0.1667, 0.5343], ["Si", 0.1667, 0.5, 0.4926], ["Si", 0.3333, 0.8333, 0.4926], ["Si", 0.1667, 1.0, 0.4926], ["Si", 0.3333, 0.3333, 0.4926], ["Si", 0.5, 0.6667, 0.4926], ["Si", 0.5, 0.1667, 0.4926], ["Si", 0.6667, 0.5, 0.4926], ["Si", 0.8333, 0.8333, 0.4926], ["Si", 0.6667, 1.0, 0.4926], ["Si", 0.8333, 0.3333, 0.4926], ["Si", 0.0, 0.6667, 0.4926], ["Si", 0.0, 0.1667, 0.4926], ["C", 0.1667, 0.6667, 0.4787], ["C", 0.3333, 0.0, 0.4787], ["C", 0.1667, 0.1667, 0.4787], ["C", 0.3333, 0.5, 0.4787], ["C", 0.5, 0.8333, 0.4787], ["C", 0.5, 0.3333, 0.4787], ["C", 0.6667, 0.6667, 0.4787], ["C", 0.8333, 0.0, 0.4787], ["C", 0.6667, 0.1667, 0.4787], ["C", 0.8333, 0.5, 0.4787], ["C", 0.0, 0.8333, 0.4787], ["C", 0.0, 0.3333, 0.4787], ["Si", 0.1667, 0.6667, 0.4372], ["Si", 0.3333, 0.0, 0.4372], ["Si", 0.1667, 0.1667, 0.4372], ["Si", 0.3333, 0.5, 0.4372], ["Si", 0.5, 0.8333, 0.4372], ["Si", 0.5, 0.3333, 0.4372], ["Si", 0.6667, 0.6667, 0.4372], ["Si", 0.8333, 0.0, 0.4372], ["Si", 0.6667, 0.1667, 0.4372], ["Si", 0.8333, 0.5, 0.4372], ["Si", 0.0, 0.8333, 0.4372], ["Si", 0.0, 0.3333, 0.4372], ["C", 1.0, 0.5, 0.4234], ["C", 0.1667, 0.8333, 0.4234], ["C", 0.0, 0.0, 0.4234], ["C", 0.1667, 0.3333, 0.4234], ["C", 0.3333, 0.6667, 0.4234], ["C", 0.3333, 0.1667, 0.4234], ["C", 0.5, 0.5, 0.4234], ["C", 0.6667, 0.8333, 0.4234], ["C", 0.5, 1.0, 0.4234], ["C", 0.6667, 0.3333, 0.4234], ["C", 0.8333, 0.6667, 0.4234], ["C", 0.8333, 0.1667, 0.4234], ["Si", 1.0, 0.5, 0.3817], ["Si", 0.1667, 0.8333, 0.3817], ["Si", 0.0, 0.0, 0.3817], ["Si", 0.1667, 0.3333, 0.3817], ["Si", 0.3333, 0.6667, 0.3817], ["Si", 0.3333, 0.1667, 0.3817], ["Si", 0.5, 0.5, 0.3817], ["Si", 0.6667, 0.8333, 0.3817], ["Si", 0.5, 1.0, 0.3817], ["Si", 0.6667, 0.3333, 0.3817], ["Si", 0.8333, 0.6667, 0.3817], ["Si", 0.8333, 0.1667, 0.3817], ["C", 0.1667, 0.6667, 0.3678], ["C", 0.3333, 0.0, 0.3678], ["C", 0.1667, 0.1667, 0.3678], ["C", 0.3333, 0.5, 0.3678], ["C", 0.5, 0.8333, 0.3678], ["C", 0.5, 0.3333, 0.3678], ["C", 0.6667, 0.6667, 0.3678], ["C", 0.8333, 0.0, 0.3678], ["C", 0.6667, 0.1667, 0.3678], ["C", 0.8333, 0.5, 0.3678], ["C", 0.0, 0.8333, 0.3678], ["C", 0.0, 0.3333, 0.3678], ["H", 0.1667, 0.6667, 0.3443], ["H", 0.3333, 0.0, 0.3443], ["H", 0.1667, 0.1667, 0.3443], ["H", 0.3333, 0.5, 0.3443], ["H", 0.5, 0.8333, 0.3443], ["H", 0.5, 0.3333, 0.3443], ["H", 0.6667, 0.6667, 0.3443], ["H", 0.8333, 0.0, 0.3443], ["H", 0.6667, 0.1667, 0.3443], ["H", 0.8333, 0.5, 0.3443], ["H", 0.0, 0.8333, 0.3443], ["H", 0.0, 0.3333, 0.3443], ["Si", 0.007, 0.4997, 0.0006], ["Si", 0.1677, 0.8328, 0.9986], ["Si", 0.9986, 0.0027, 0.0011], ["Si", 0.1661, 0.3307, 0.9996], ["Si", 0.3347, 0.6667, 0.9989], ["Si", 0.3295, 0.1632, 0.0012], ["Si", 0.4987, 0.4988, 0.998], ["Si", 0.6667, 0.8348, 0.9992], ["Si", 0.498, 0.0007, 0.0005], ["Si", 0.6685, 0.3337, 0.0005], ["Si", 0.8359, 0.6656, 0.999], ["Si", 0.8335, 0.1696, 0.9991], ["C", 0.1699, 0.6684, 0.0134], ["C", 0.3318, 0.998, 0.0144], ["C", 0.166, 0.1664, 0.0146], ["C", 0.3339, 0.5, 0.0129], ["C", 0.5003, 0.8335, 0.0129], ["C", 0.4999, 0.3331, 0.013], ["C", 0.6678, 0.6668, 0.0122], ["C", 0.8311, 0.0008, 0.0136], ["C", 0.6662, 0.1668, 0.0138], ["C", 0.837, 0.5003, 0.0132], ["C", 0.0003, 0.8336, 0.0128], ["C", 0.0007, 0.3321, 0.0141], ["Si", 0.1676, 0.6672, 0.0551], ["Si", 0.3327, 0.9992, 0.0555], ["Si", 0.1665, 0.1668, 0.0557], ["Si", 0.3334, 0.5, 0.0548], ["Si", 0.4999, 0.8331, 0.0551], ["Si", 0.4998, 0.3334, 0.055], ["Si", 0.6669, 0.6668, 0.0547], ["Si", 0.8326, 0.0001, 0.0553], ["Si", 0.6666, 0.1666, 0.0553], ["Si", 0.8341, 0.5, 0.0552], ["Si", 0.0001, 0.8332, 0.055], ["Si", 1.0, 0.3328, 0.0553], ["C", 0.1667, 0.5, 0.0692], ["C", 0.3333, 0.8333, 0.0692], ["C", 0.1667, 1.0, 0.0692], ["C", 0.3333, 0.3333, 0.0692], ["C", 0.5, 0.6667, 0.0692], ["C", 0.5, 0.1667, 0.0692], ["C", 0.6667, 0.5, 0.0692], ["C", 0.8333, 0.8333, 0.0692], ["C", 0.6667, 1.0, 0.0692], ["C", 0.8333, 0.3333, 0.0692], ["C", 0.0, 0.6667, 0.0692], ["C", 0.0, 0.1667, 0.0692], ["Si", 0.1667, 0.5, 0.1109], ["Si", 0.3333, 0.8333, 0.1109], ["Si", 0.1667, 1.0, 0.1109], ["Si", 0.3333, 0.3333, 0.1109], ["Si", 0.5, 0.6667, 0.1109], ["Si", 0.5, 0.1667, 0.1109], ["Si", 0.6667, 0.5, 0.1109], ["Si", 0.8333, 0.8333, 0.1109], ["Si", 0.6667, 1.0, 0.1109], ["Si", 0.8333, 0.3333, 0.1109], ["Si", 0.0, 0.6667, 0.1109], ["Si", 0.0, 0.1667, 0.1109], ["C", 0.1667, 0.6667, 0.1248], ["C", 0.3333, 0.0, 0.1248], ["C", 0.1667, 0.1667, 0.1248], ["C", 0.3333, 0.5, 0.1248], ["C", 0.5, 0.8333, 0.1248], ["C", 0.5, 0.3333, 0.1248], ["C", 0.6667, 0.6667, 0.1248], ["C", 0.8333, 0.0, 0.1248], ["C", 0.6667, 0.1667, 0.1248], ["C", 0.8333, 0.5, 0.1248], ["C", 0.0, 0.8333, 0.1248], ["C", 0.0, 0.3333, 0.1248], ["Si", 0.1667, 0.6667, 0.1664], ["Si", 0.3333, 0.0, 0.1664], ["Si", 0.1667, 0.1667, 0.1664], ["Si", 0.3333, 0.5, 0.1664], ["Si", 0.5, 0.8333, 0.1664], ["Si", 0.5, 0.3333, 0.1664], ["Si", 0.6667, 0.6667, 0.1664], ["Si", 0.8333, 0.0, 0.1664], ["Si", 0.6667, 0.1667, 0.1664], ["Si", 0.8333, 0.5, 0.1664], ["Si", 0.0, 0.8333, 0.1664], ["Si", 0.0, 0.3333, 0.1664], ["C", 1.0, 0.5, 0.1801], ["C", 0.1667, 0.8333, 0.1801], ["C", 0.0, 0.0, 0.1801], ["C", 0.1667, 0.3333, 0.1801], ["C", 0.3333, 0.6667, 0.1801], ["C", 0.3333, 0.1667, 0.1801], ["C", 0.5, 0.5, 0.1801], ["C", 0.6667, 0.8333, 0.1801], ["C", 0.5, 1.0, 0.1801], ["C", 0.6667, 0.3333, 0.1801], ["C", 0.8333, 0.6667, 0.1801], ["C", 0.8333, 0.1667, 0.1801], ["Si", 1.0, 0.5, 0.2218], ["Si", 0.1667, 0.8333, 0.2218], ["Si", 0.0, 0.0, 0.2218], ["Si", 0.1667, 0.3333, 0.2218], ["Si", 0.3333, 0.6667, 0.2218], ["Si", 0.3333, 0.1667, 0.2218], ["Si", 0.5, 0.5, 0.2218], ["Si", 0.6667, 0.8333, 0.2218], ["Si", 0.5, 1.0, 0.2218], ["Si", 0.6667, 0.3333, 0.2218], ["Si", 0.8333, 0.6667, 0.2218], ["Si", 0.8333, 0.1667, 0.2218], ["C", 0.1667, 0.6667, 0.2357], ["C", 0.3333, 0.0, 0.2357], ["C", 0.1667, 0.1667, 0.2357], ["C", 0.3333, 0.5, 0.2357], ["C", 0.5, 0.8333, 0.2357], ["C", 0.5, 0.3333, 0.2357], ["C", 0.6667, 0.6667, 0.2357], ["C", 0.8333, 0.0, 0.2357], ["C", 0.6667, 0.1667, 0.2357], ["C", 0.8333, 0.5, 0.2357], ["C", 0.0, 0.8333, 0.2357], ["C", 0.0, 0.3333, 0.2357], ["H", 0.1667, 0.6667, 0.2593], ["H", 0.3333, 0.0, 0.2593], ["H", 0.1667, 0.1667, 0.2593], ["H", 0.3333, 0.5, 0.2593], ["H", 0.5, 0.8333, 0.2593], ["H", 0.5, 0.3333, 0.2593], ["H", 0.6667, 0.6667, 0.2593], ["H", 0.8333, 0.0, 0.2593], ["H", 0.6667, 0.1667, 0.2593], ["H", 0.8333, 0.5, 0.2593], ["H", 0.0, 0.8333, 0.2593], ["H", 0.0, 0.3333, 0.2593], ["Er", 0.3466, 0.9736, 0.8116], ["O", 0.8381, 0.6819, 0.6407], ["O", 0.9423, 0.7422, 0.7535], ["Y", 0.0953, 0.1526, 0.8024], ["O", 0.2113, 0.3682, 0.8947], ["O", 0.3607, 0.414, 0.6892], ["Y", 0.7282, 0.5145, 0.8563], ["Y", 0.0657, 0.6222, 0.7386], ["O", 0.9508, 0.7034, 0.8538], ["Er", 0.4979, 0.6422, 0.6693], ["O", 0.6746, 0.3358, 0.9638], ["O", 0.6687, 0.3226, 0.696], ["O", 0.5038, 0.5036, 0.962], ["O", 0.5225, 0.9463, 0.8368], ["O", 0.3509, 0.1887, 0.7269], ["O", 0.9285, 0.8846, 0.9125], ["O", 0.3576, 0.6926, 0.6956], ["O", 0.4193, 0.1549, 0.8423], ["O", 0.4535, 0.6803, 0.8115], ["O", 0.8772, 0.1344, 0.8057], ["Er", 0.1382, 0.983, 0.9373], ["O", 0.6901, 0.6724, 0.6955], ["O", 0.6664, 0.3318, 0.6399], ["O", 0.3387, 0.6695, 0.962], ["O", 0.5085, 0.0121, 0.7058], ["Er", 0.9029, 0.1482, 0.7313], ["Y", 0.681, 0.1281, 0.6701], ["Y", 0.3191, 0.2633, 0.8723], ["O", 0.0977, 0.1425, 0.8518], ["Er", 0.5037, 0.7173, 0.8613], ["O", 0.4763, 0.995, 0.7729], ["Y", 0.9042, 0.9333, 0.8685], ["O", 0.4907, 0.0037, 0.9642], ["O", 0.1614, 0.3393, 0.6394], ["Er", 0.2235, 0.5681, 0.8001], ["O", 0.5571, 0.0606, 0.9081], ["Er", 0.0147, 0.2953, 0.8723], ["O", 0.7541, 0.3237, 0.8444], ["Er", 0.4948, 0.1783, 0.9381], ["O", 0.0235, 0.5005, 0.9644], ["O", 0.0114, 0.5486, 0.6953], ["Er", 0.7165, 0.6847, 0.7419], ["O", 0.2289, 0.8387, 0.7247], ["Er", 0.8357, 0.0178, 0.9352], ["O", 0.3272, 0.6585, 0.6405], ["Er", 0.5851, 0.1255, 0.8641], ["Y", 0.4379, 0.8209, 0.7381], ["O", 0.7211, 0.8268, 0.8389], ["O", 0.8312, 0.1713, 0.9632], ["O", 0.2672, 0.3759, 0.794], ["O", 0.0029, 0.0105, 0.6391], ["Er", 0.1515, 0.4878, 0.672], ["Y", 0.6679, 0.6506, 0.9334], ["Y", 0.1394, 0.9775, 0.7398], ["Y", 0.5612, 0.1865, 0.7364], ["O", 0.6125, 0.7832, 0.9035], ["O", 0.318, 0.148, 0.9653], ["Er", 0.4939, 0.3308, 0.6704], ["Y", 0.5071, 0.5114, 0.8034], ["O", 0.8363, 0.6529, 0.9623], ["O", 0.1665, 0.8347, 0.9624], ["O", 0.784, 0.0225, 0.6947], ["O", 0.6563, 0.839, 0.7571], ["O", 0.4944, 0.9965, 0.6413], ["O", 0.7845, 0.2442, 0.7552], ["O", 0.9944, 0.0119, 0.965], ["Y", 0.6568, 0.9216, 0.8027], ["O", 0.9975, 0.4923, 0.6391], ["O", 0.1639, 0.3269, 0.964], ["O", 0.2586, 0.6057, 0.7536], ["O", 0.3278, 0.1731, 0.6425], ["O", 0.6967, 0.4892, 0.9051], ["O", 0.1655, 0.8278, 0.6409], ["Y", 0.3165, 0.8575, 0.6742], ["O", 0.0305, 0.9848, 0.7003], ["Y", 0.4683, 0.8443, 0.9293], ["O", 0.5228, 0.496, 0.7547], ["Er", 0.8449, 0.5149, 0.6657], ["O", 0.3205, 0.7133, 0.8898], ["O", 0.2005, 0.7492, 0.8216], ["Y", 0.857, 0.4817, 0.9361], ["O", 0.3155, 0.1249, 0.9062], ["O", 0.081, 0.3042, 0.7043], ["O", 0.0015, 0.5388, 0.7847], ["Er", 0.1171, 0.6406, 0.8655], ["Er", 0.8559, 0.3276, 0.8021], ["O", 0.8549, 0.0912, 0.8889], ["Y", 0.1449, 0.1764, 0.6708], ["O", 0.0045, 0.4696, 0.9002], ["Er", 0.9769, 0.717, 0.8031], ["O", 0.0835, 0.1516, 0.7543], ["O", 0.6581, 0.8226, 0.6406], ["O", 0.1415, 0.9657, 0.7941], ["O", 0.5117, 0.4936, 0.6389], ["O", 0.0693, 0.4501, 0.8365], ["Er", 0.8424, 0.873, 0.6711], ["O", 0.8417, 0.1711, 0.6388], ["Y", 0.1867, 0.4824, 0.9341], ["Y", 0.2942, 0.3638, 0.7374], ["O", 0.7394, 0.565, 0.8073], ["O", 0.6654, 0.8387, 0.9619], ["O", 0.5023, 0.4962, 0.8538]]}, "definitions": "The barrier for holes is the channel's valence edge less the insulator's, and that for electrons is the insulator's conduction edge less the channel's. By our own rule, the glass's valence edge passes over one filled level for every 20 anions, which in oxides usually puts it 0.2 to 0.7 eV under the highest, and with nitrogen can put it further. Its conduction edge passes over up to as many empty levels that are spread over fewer than ten atoms.", "notes_on_the_results": {"caveats": ["Half or more of this design's stacks partly crystallised, so its mean barriers aren't those of a wholly amorphous insulator."]}, "run_times": ["r²SCAN and HSE06 on the channel's crystal in our DFT code (8 atoms): 8 s on 16 vCPUs (Intel Xeon).", "melt, quench and vibrations of the glass with PET-MAD, 6 runs (100 atoms): 722 to 1,623 s each on 4 vCPUs (Intel Xeon).", "r²SCAN relaxation of the glass in our DFT code, 6 runs (100 atoms): 269 to 690 s each on 16 vCPUs (Intel Xeon).", "levels of the glass in our DFT code, once with HSE06 and twice with dielectric-dependent PBE0, 6 runs (100 atoms): 216 to 736 s each on 16 vCPUs (AMD EPYC, Intel Xeon).", "melt and quench of the insulator on the channel with PET-MAD, 10 runs (270 atoms): 977 to 1,685 s each on 16 vCPUs (AMD EPYC, Intel Xeon).", "r²SCAN relaxation of the stack in our DFT code, 10 runs (366 atoms): 201 to 440 s each on 16 vCPUs (AMD EPYC, Intel Xeon)."]}